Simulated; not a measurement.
{"formula": "Ca2Pt6P", "space_group": "C2/m", "property": "relaxed structure and formation energy", "method": {"name": "r²SCAN", "program": "our DFT code", "known_error": "On alloys and other crystals with few anions or none in our tests, it missed measured formation enthalpies by 0.05 eV per atom and volumes by 1.5% on average. Its competing phases and elements may have used any of our builds. Put on one zero, their energies agreed within 0.13 meV per atom in nine of ten, but about one magnetic run in fifty ended in another state."}, "notes": ["A learned potential took the relaxation's first steps, and DFT finished it. No distortion of lower symmetry was looked for, except any that an order of spins or orbitals brings, so the crystal may be unstable against one.", "The values with spin–orbit coupling rest on a further run, with no atom moved. All the others leave it out. In our tests on six compounds, our DFT code and VASP differed by 0.01 eV per atom on average in the coupling's effect on the formation energy.", "The hull is built from a list of measured and predicted phases of these elements, in the same method. Most of those were relaxed by a learned potential and then loosely by DFT, which in a few left the potential's cell as it was.", "In our tests the cohesive energies of 22 transition metals missed by 0.4 eV per atom on average, and a compound carries its elements' errors in proportion.", "The states at the Fermi level are averaged over about 0.1 eV.", "A label such as Pt1 counts that element's sites, in the structure's order.", "The formation energy is relative to fcc Ca, fcc Pt and black P (measured enthalpies usually start from red P or else from white P, which lies higher).", "Our list of phases has no other structure of this formula, so none was compared."], "values": {"formation_energy_eV_per_atom": -0.847, "energy_above_hull_meV_per_atom": 61, "cohesive_energy_eV_per_atom": 5.47, "band_gap_eV": 0.0, "states_at_fermi_level_per_eV_per_atom": 0.4, "unenhanced_sommerfeld_coefficient_mJ_per_K2_per_mol_of_atoms": 0.95, "density_g_per_cm3": 13.57, "volume_Å3_per_atom": 17.42, "magnetic_order": "none", "formation_energy_with_spin_orbit_eV_per_atom": -0.803, "band_gap_with_spin_orbit_eV": 0.0, "states_at_fermi_level_with_spin_orbit_per_eV_per_atom": 0.42, "dimensions_of_bonding": 3, "is_polar": false, "nearest_neighbours_Å": {"Pt–P": 2.35, "Ca–Pt": 2.91}, "neighbours": {"Ca": "11 Pt (9 at 2.91 to 3.09 and 2 at 3.54 Å)", "Pt1": "1 P at 2.35 Å, 7 Pt at 2.75 to 2.87 Å and 3 Ca (2 at 2.91 and 1 at 3.09 Å)", "Pt2": "1 P at 2.40 Å, 6 Pt at 2.75 to 2.85 Å and 4 Ca (3 at 2.91 to 3.06 and 1 at 3.54 Å)", "P": "6 Pt (2 at 2.35 and 4 at 2.40 Å)"}, "shortest_distances_of_other_pairs_Å": {"Ca–Ca": 3.65}, "lowest_mixture_of_other_formulas": [{"formula": "Ca2Pt8P", "space_group": "Amm2", "share_of_atoms": 0.407, "formation_energy_eV_per_atom": -0.79, "structure_is_by_analogy": true}, {"formula": "CaPt3P", "space_group": "P4/nmm", "share_of_atoms": 0.37, "formation_energy_eV_per_atom": -0.967, "structure_is_by_analogy": true}, {"formula": "CaPt2", "space_group": "Fd-3m", "share_of_atoms": 0.222, "formation_energy_eV_per_atom": -1.024, "structure_is_from": "the Materials Project"}], "energy_above_that_mixture_meV_per_atom": 61}, "structure": {"cell": {"a": 9.698, "b": 5.589, "c": 5.993, "beta": 105.12}, "sites": [["Ca", "4i", 0.3608, 0, 0.1548], ["Pt", "4i", 0.1175, 0, 0.7031], ["Pt", "8j", 0.1372, 0.2535, 0.3008], ["P", "2a", 0, 0, 0]], "relaxed_in": "r²SCAN", "before_relaxation": {"source": "a calculated one from the Alexandria database", "space_group": "C2/m", "cell": {"a": 9.805, "b": 5.646, "c": 6.004, "beta": 105.32}, "sites": [["Ca", "4i", 0.3607, 0, 0.1581], ["Pt", "4i", 0.1182, 0, 0.7035], ["Pt", "8j", 0.1366, 0.2546, 0.3002], ["P", "2a", 0, 0, 0]]}}, "notes_on_the_results": {"notes": ["The relaxed crystal is itself among the listed phases, one from Alexandria.", "No lower state came from starting with parallel spins."]}, "run_times": {"relaxation_and_ground_state": ["The learned potential PET-MAD, first guess at the structure, which DFT may not use (9 atoms): 15 s on 4 vCPUs (Intel Xeon).", "Our DFT code, r²SCAN single point, 2 runs (9 atoms): 8 s (4×4×4 k-mesh, spin-polarised) and 8 s (245 k-points, light settings) on 4 vCPUs (AMD EPYC).", "Our DFT code, r²SCAN single point, 3 runs (9 atoms): from 8 s (245 k-points, spin-polarised, light settings) to 16 s (567 k-points) on 16 vCPUs (AMD EPYC), summing to 33 s.", "Our DFT code, r²SCAN relaxation (9 atoms, 288 k-points, 5 steps): 14 s on 16 vCPUs (AMD EPYC).", "Our DFT code, r²SCAN single point with band energies (9 atoms, 294 k-points, bands at 398 k-points): 12 s on 16 vCPUs (AMD EPYC).", "Our DFT code, r²SCAN single point with density of states (9 atoms, 135 k-points, 1,080-point k-mesh for the density of states): 11 s on 16 vCPUs (AMD EPYC).", "Our DFT code, r²SCAN+SOC single point with density of states (9 atoms, 135 k-points, 1,080-point k-mesh for the density of states): 40 s on 16 vCPUs (AMD EPYC).", "Together these used 31 vCPU-minutes."]}}